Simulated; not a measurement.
{"property": "how strain changes a hop's barrier", "host": "WC-type TaN", "formula": "TaN", "defect": "Mn on a site of Ta paired with a vacancy of Ta", "symbol": "Mn_Ta–v_Ta", "method": "Plane-wave PAW DFT, in a supercell of 96 sites with 5×5×4 k-points, Methfessel–Paxton smearing of 0.2 eV and the defect's own symmetry, at 0 K and without vibrations, dispersion or spin–orbit coupling. The starts are the lowest form and the highest saddle of the lowest path for long-range travel that a search with elastic bands had found in r²SCAN, without strain and with an older build. That path keeps the vacancy within 4.2 Å of the guest. PBEsol relaxed the atoms to 0.005 eV/Å without strain, and to 0.01 at each strain of the series. The saddle, to twice those forces, came from a minimum-mode search on 2×2×2 k-points that tested its curvature and order once but not its ends, and was mostly followed by relaxations across that mode and our own Newton steps along it. r²SCAN and RPBE each moved the atoms again, without strain. Each method has its own lattice and elastic constants, and its cutoff's middle is 510 eV in PBEsol, 570 eV in r²SCAN and 510 eV in RPBE. Each relaxed cell was searched for lower electronic states of that symmetry. A strained one starts from the unstrained structure and magnetic order, so another form may come lower under strain. Dipoles come from the stress less the perfect supercell's, averaged over the defect's own symmetry.", "known_error": "This kind missed its check against measurements. The main methods missed five measured migration volumes, all small and four of them in metals, by 93% of their mean size on average, and one in its sign. PBEsol came within 15% on average of ten activation volumes of diffusion in Cu, Ag, Au and Al, but those are mostly the vacancy's formation. Five interstitials' anisotropies at rest in bcc metals came within 4% on average, though four were measured only as one range. No compound or saddle's anisotropy was checked. The k-mesh suits the barrier and the migration volume, in which its error mostly cancels, but is coarse for each state's own relaxation volume and dipole. ", "definitions": "Strain and stress are positive in tension. The conventional cell's a lies along x and its b in the plane of x and y, and tensors are listed as xx, yy, zz, yz, xz and xy. The elastic dipole is minus the formation energy's slope in the strain, with the atoms' chemical potentials fixed. The relaxation volume is that energy's slope in the pressure, where 1 Å³ is 6.24 meV/GPa. It's the crystal's change of volume at a fixed number of sites. An atom's listed neighbours are only its nearest, and may leave out bonds that are over about a tenth longer. So these volumes and the series leave out the new site that a vacancy's atom may take elsewhere, which its formation volume and enthalpy would include. The barrier is the saddle's energy over the lowest form's, which needn't lie beside it, and leaves out the defect's formation. The migration dipole is the saddle's less the mean over the lowest form's orientations, and a positive migration volume means that pressure raises the barrier. Under biaxial strain the crystal is a film on the named plane with a free face, and under uniaxial stress a bar along the named direction with free sides, both by linear elasticity. Slopes are for the printed orientation under each equivalent plane or direction. The series takes at each sign the one that lowers the energy most, as if the defect could turn, and does so for the form and the saddle separately, so it gives the easiest copy of this hop, which needn't be enough for long-range travel. The barrier's slopes hold only while a strain splits the lowest form's orientations by less than kT.", "notes": ["In this host the slopes under biaxial strain or uniaxial stress may depend on the k-mesh. In three of eight repeats on a finer k-mesh in non-cubic metals, a single defect's slope under biaxial strain or uniaxial stress moved by 12 to 17%, while its volume held.", "The series changes the barrier by more than the margin at which the search met another form. No such rival was strained, so at the larger strains this needn't be the barrier to travel.", "Without strain, one such path runs only within one plane, or any equivalent one, and the search found none as low that spreads further.", "At a biaxial strain of -2% in PBEsol, the lowest form may have changed its form, as its spin moved and its energy is 15 meV lower than the stresses account for.", "At some strains the program doubted the state or energy of the lowest form (changed_orbitals).", "At a biaxial strain of -2% in PBEsol, the saddle may have changed its form, as an atom moved 0.16 Å, its spin moved and its energy is 84 meV lower than the stresses account for.", "At some strains the program doubted the state or energy of the saddle (changed_orbitals)."], "host_crystal": {"space_group": "P-6m2", "a_b_c_Å": {"PBEsol": [2.924, 2.924, 2.871], "r²SCAN": [2.936, 2.936, 2.885], "RPBE": [2.964, 2.964, 2.913]}, "volume_per_atom_Å3": {"PBEsol": 10.63, "r²SCAN": 10.77, "RPBE": 11.08}, "bulk_modulus_GPa": {"PBEsol": 359, "r²SCAN": 356, "RPBE": 319}, "elastic_constants_in_PBEsol_GPa": {"C11": 666, "C12": 216, "C13": 156, "C33": 852, "C44": 254, "C66": 225}}, "lowest_form": {"structure_in_PBEsol": {"point_group_within_0.04_Å": "m", "in_words": "One Mn has 6 N at 2.23 to 2.31 Å, and lies on a site of Ta, which in the perfect crystal has 6 neighbours at a mean 2.22 Å. A site of Ta, which in the perfect crystal has 6 neighbours at a mean 2.22 Å, is empty, with 6 N at 2.31 to 2.32 Å from its middle. The largest moments, in μB, are 2.96 on Mn.", "nearest_atoms_Å": ["Mn -1.48 -0.04 0.00", "N -0.04 -0.87 -1.49", "N -2.96 -0.84 -1.46", "N -0.04 -0.87 1.49", "N -2.96 -0.84 1.46", "N -1.43 1.77 -1.45", "N 1.47 1.82 -1.47", "N -1.43 1.77 1.45", "N 1.47 1.82 1.47", "N 3.04 -0.87 -1.47", "N 3.04 -0.87 1.47"]}, "change_in_the_cell's_moment_μB": {"PBEsol": 3.2, "r²SCAN": 3.8, "RPBE": 3.8}, "guest's_moment_μB": {"PBEsol": 3.0, "r²SCAN": 3.5, "RPBE": 3.2}, "Bader_charges_and_volumes_in_PBEsol": "Mn +0.89 e and 10.3 Å³; the perfect host's N -1.57 e and 9.6 Å³; the perfect host's Ta +1.57 e and 11.6 Å³", "elastic_dipole_eV": {"PBEsol": [-5.4, -7.5, -30.4, 0.0, 0.0, 0.1], "r²SCAN": [-3.0, -4.5, -29.3, 0.0, 0.0, 0.0], "RPBE": [-2.5, -4.3, -27.2, 0.0, 0.0, 0.1]}, "relaxation_volume_Å3": {"PBEsol": -6.0, "r²SCAN": -5.1, "RPBE": -5.2}}, "saddle": {"structure_in_PBEsol": {"point_group_within_0.04_Å": "mm2", "in_words": "One Mn has 6 N at 2.25 to 2.26 Å, and lies on a site of Ta, which in the perfect crystal has 6 neighbours at a mean 2.22 Å. One Ta lies between the sites, with 2 N at 1.94 Å. A site of Ta, which in the perfect crystal has 6 neighbours at a mean 2.22 Å, is empty, with 6 N at 2.24 to 2.33 Å from its middle. A second has the same distances. The largest moments, in μB, are 2.98 on Mn.", "nearest_atoms_Å": ["Mn -1.71 0.99 0.00", "Ta 0.70 -0.40 0.00", "N -0.30 0.17 -1.56", "N -0.30 0.17 1.56", "N 1.31 -2.36 -1.41", "N 1.31 -2.36 1.41", "N 2.70 0.04 -1.41", "N 2.70 0.04 1.41", "N -1.66 2.71 -1.46", "N -3.18 0.08 -1.46", "N -1.66 2.71 1.46", "N -3.18 0.08 1.46", "N -1.78 -2.44 -1.48", "N -1.78 -2.44 1.48", "N 1.23 2.76 -1.48", "N 1.23 2.76 1.48"]}, "change_in_the_cell's_moment_μB": {"PBEsol": 2.5, "r²SCAN": 2.2, "RPBE": 2.1}, "guest's_moment_μB": {"PBEsol": 3.0, "r²SCAN": 3.6, "RPBE": 3.2}, "Bader_charges_and_volumes_in_PBEsol": "Mn +0.83 e and 10.6 Å³; Ta +1.93 e and 12.9 Å³", "elastic_dipole_eV": {"PBEsol": [5.9, -2.3, -28.0, 0.0, 0.0, -7.1], "r²SCAN": [8.7, 2.0, -27.7, 0.0, 0.0, -5.8], "RPBE": [8.3, 1.3, -25.2, 0.0, 0.0, -6.1]}, "relaxation_volume_Å3": {"PBEsol": -3.1, "r²SCAN": -2.0, "RPBE": -2.0}}, "hop": {"largest_moves_between_its_ends": "Ta by (1.4, 2.4, 0.0) Å", "barrier_eV": {"PBEsol": 3.18, "r²SCAN": 3.12, "RPBE": 2.99}, "migration_dipole_eV": {"PBEsol": [12.3, 4.2, 2.4, 0.0, 0.0, -7.1], "r²SCAN": [12.4, 5.7, 1.6, 0.0, 0.0, -5.8], "RPBE": [11.7, 4.7, 2.0, 0.0, 0.0, -6.1]}, "migration_volume_Å3": {"PBEsol": 2.9, "r²SCAN": 3.1, "RPBE": 3.2}, "slopes_of_the_barrier": {"meV_per_%_of_biaxial_strain": {"(0 0 1)": {"PBEsol": -156, "r²SCAN": -176, "RPBE": -157}}, "meV_per_%_of_strain_under_uniaxial_stress": {"[1 0 0], [0 1 0]": {"PBEsol": -108, "r²SCAN": -105, "RPBE": -101}, "[1 1 0]": {"PBEsol": 51, "r²SCAN": 24, "RPBE": 35}}}, "classical_rates_with_an_assumed_prefactor_of_1e13_per_s": {"at_400_°C": {"log10_of_hops_per_s": {"PBEsol": -10.8, "r²SCAN": -10.4, "RPBE": -9.4}, "factor_at_1_GPa_of_pressure": {"PBEsol": 0.73, "r²SCAN": 0.72, "RPBE": 0.71}, "range_of_the_methods_in_decades": 1.4}}}, "agreement_of_the_methods": "Each of the defect's volumes and slopes has 3 methods. Of the 6 that aren't close to zero, they agree on every sign, and their range is a median 13% of the largest size.", "series_in_PBEsol": {"hydrostatic_pressure": {"volume_change_%": [-1.5, 0.0, 1.5], "pressure_GPa": [5.57, 0.0, -5.19], "lowest_form": {"mean_distance_from_Mn_to_its_6_nearest_N_Å": [2.238, 2.257, 2.275], "mean_distance_from_an_empty_site_of_Ta_to_its_neighbours_Å": [2.296, 2.316, 2.335]}, "saddle": {"mean_distance_from_Mn_to_its_6_nearest_N_Å": [2.244, 2.26, 2.277], "mean_distance_from_an_empty_site_of_Ta_to_its_neighbours_less_any_that_has_left_its_site_Å": [2.281, 2.297, 2.314]}, "barrier_eV": [3.278, 3.178, 3.081]}, "biaxial_strain_on_(0 0 1)": {"strain_%": [-2.0, -1.0, 0.0, 1.0, 2.0], "stress_GPa": [-17.87, -8.59, 0.0, 7.93, 15.24], "volume_change_per_unit_strain": 1.63, "lowest_form": {"mean_distance_from_Mn_to_its_6_nearest_N_Å": [2.203, 2.24, 2.257, 2.273, 2.289], "mean_distance_from_an_empty_site_of_Ta_to_its_neighbours_Å": [2.273, 2.297, 2.316, 2.334, 2.354]}, "saddle": {"mean_distance_from_Mn_to_its_6_nearest_N_Å": [2.213, 2.249, 2.26, 2.272, 2.285], "mean_distance_from_an_empty_site_of_Ta_to_its_neighbours_less_any_that_has_left_its_site_Å": [2.279, 2.287, 2.297, 2.31, 2.324]}, "barrier_eV": [3.344, 3.32, 3.178, 3.011, 2.822]}, "uniaxial_stress_along_[1 0 0]_unless_another_is_named": {"strain_%": [-1.0, 0.0, 1.0], "stress_GPa": [-6.01, 0.0, 5.63], "volume_change_per_unit_strain": 0.58, "lowest_form": {"direction": ["[0 1 0]", null, "[1 0 0]"], "mean_distance_from_Mn_to_its_6_nearest_N_Å": [2.251, 2.257, 2.262], "mean_distance_from_an_empty_site_of_Ta_to_its_neighbours_Å": [2.309, 2.316, 2.322]}, "saddle": {"direction": ["[1 1 0]", null, "[1 0 0]"], "mean_distance_from_Mn_to_its_6_nearest_N_Å": [2.254, 2.26, 2.263], "mean_distance_from_an_empty_site_of_Ta_to_its_neighbours_less_any_that_has_left_its_site_Å": [2.291, 2.297, 2.301]}, "barrier_eV": [3.132, 3.178, 3.085]}}, "run_times": ["PBEsol relaxation and search for lower states of the perfect supercell, in the DFT code (96 atoms): 102 s on 32 vCPUs (AMD EPYC).", "PBEsol relaxation and search for lower states, in the DFT code, 2 runs (95 atoms): 1,255 to 2,873 s each on 32 vCPUs (AMD EPYC 9755, Intel Xeon).", "PBEsol relaxations and searches for lower states under strain of the perfect supercell, in the DFT code, 5 runs (96 atoms): 244 to 981 s each on 32 vCPUs (AMD EPYC, Intel Xeon).", "PBEsol relaxations and searches for lower states under strain, in the DFT code, 3 runs (95 atoms): 2,158 to 9,732 s each on 32 vCPUs (Intel Xeon).", "PBEsol saddle search, in the DFT code (95 atoms): 1,654 s on 32 vCPUs (AMD EPYC 9755).", "PBEsol saddle search and search for lower states, in the DFT code (95 atoms): 663 s on 32 vCPUs (AMD EPYC).", "PBEsol saddle searches and searches for lower states under strain, in the DFT code, 3 runs (95 atoms): 3,669 to 13,476 s each on 32 vCPUs (Intel Xeon).", "r²SCAN relaxation and search for lower states of the perfect supercell, in the DFT code (96 atoms): 177 s on 32 vCPUs (AMD EPYC).", "r²SCAN relaxation and search for lower states, in the DFT code (95 atoms): 1,277 s on 32 vCPUs (AMD EPYC).", "r²SCAN saddle search and search for lower states, in the DFT code (95 atoms): 4,187 s on 32 vCPUs (Intel Xeon).", "RPBE relaxation and search for lower states of the perfect supercell, in the DFT code (96 atoms): 99 s on 32 vCPUs (AMD EPYC).", "RPBE relaxation and search for lower states, in the DFT code (95 atoms): 2,512 s on 32 vCPUs (Intel Xeon).", "RPBE saddle search and search for lower states, in the DFT code (95 atoms): 1,158 s on 32 vCPUs (Intel Xeon)."]}